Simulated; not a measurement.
{"formula": "C7H6Cl2N2S", "space_group": "P-1", "property": "refractive index and optical absorption", "method": {"name": "r²SCAN+rVV10 by independent particles, moved to HSE06's gap, without excitons, local fields, phonons or spin–orbit coupling", "program": "dft", "known_error": "In our tests on three crystals of molecules or rare-gas atoms the refractive index was 6 to 9% too high, partly because their relaxed cells are denser than the measured ones."}, "notes": ["Local fields, which are strong in a molecule or a molecular ion, would lower the index most along its bonds, and can halve the birefringence.", "The onsets rest on HSE06's gap, which is too narrow in such crystals, and leave out excitons, which lower a real edge and so take back much of that error, or reverse it. In our two tests, that gap lay 0.3 and 0.4 eV above the measured edge of absorption.", "Coordinates of k are in the reciprocal axes of the conventional cell.", "The remaining notes are on the crystal's structure and ground state.", "In a crystal of molecules, the gap in r²SCAN+rVV10 was typically 35 to 45% narrower than by G₀W₀ in our tests."], "values": {"refractive_index_at_long_wavelengths": 1.86, "electronic_permittivity": 3.45, "refractive_index_at_589_nm": 1.91, "refractive_index_at_589_nm_by_polarisation": {"at 47° from b": 1.67, "at 43° from b": 1.91, "at 33° from c": 2.13}, "birefringence_at_long_wavelengths": 0.407, "birefringence_at_589_nm": 0.462, "abbe_number": 21, "onset_of_direct_absorption_at_1_per_μm_eV": 4.34, "onset_above_band_gap_eV": 0.18, "onset_of_direct_absorption_at_10_per_μm_eV": 4.44, "direct_absorption_at_589_nm_per_μm": 0, "efficiency_of_an_ideal_solar_cell_0.5_μm_thick_by_direct_absorption_percent": 0.0}, "structure": {"cell": {"a": 5.628, "b": 8.439, "c": 9.503, "alpha": 106.07, "beta": 97.28, "gamma": 92.86}, "sites": [["C", "2i", 0.048, 0.4341, 0.259], ["C", "2i", 0.1051, 0.8037, 0.0101], ["C", "2i", 0.1053, 0.2994, 0.0087], ["C", "2i", 0.1601, 0.6701, 0.7592], ["C", "2i", 0.1798, 0.4189, 0.1431], ["C", "2i", 0.2381, 0.7882, 0.8943], ["C", "2i", 0.3665, 0.7704, 0.5834], ["H", "2i", 0.1066, 0.5272, 0.3634], ["H", "2i", 0.1281, 0.9268, 0.6787], ["H", "2i", 0.3171, 1.0065, 0.5783], ["H", "2i", 0.3417, 0.4998, 0.1564], ["H", "2i", 0.3603, 0.5361, 0.6019], ["H", "2i", 0.4033, 0.8665, 0.9095], ["N", "2i", 0.2584, 0.9097, 0.6133], ["N", "2i", 0.3004, 0.6505, 0.643], ["S", "2i", 0.4173, 0.2593, 0.5294], ["Cl", "2i", 0.2074, 0.9491, 0.1776], ["Cl", "2i", 0.2747, 0.2796, 0.8668]], "relaxed_in": "r²SCAN+rVV10", "starting_structure": "a measured one from the Crystallography Open Database"}, "ground_state": {"method": "r²SCAN+rVV10", "program": "dft", "energy_above_hull_meV_per_atom": 264, "magnetic_order": "none"}, "notes_on_the_results": {"notes": ["Every transition is moved up by 0.86 eV, which makes the least direct gap 4.28 eV, as in HSE06. The band gap in HSE06 is 4.17 eV, and without phonons nothing is absorbed between the two.", "The transition across r²SCAN+rVV10's least direct gap, at a point near k = (0.5, 0.07, −0.32), is weak: its Kane energy 2|p|²/m is 0.03 eV, as a mean over polarisations. The first transition at that point whose mean Kane energy is 1 eV or more lies 0.49 eV higher.", "Some polarisation reaches 1 per μm at 4.29 eV, and at 4.43 eV all of them do, a spread of 0.13 eV. The first polarisation lies at 37° from b and the last nearly perpendicular to the ac plane, 18° apart. In between, the strongest absorption falls back to 1.2 per μm, at 4.34 eV.", "Up to 11 eV, the mean ε₂, smoothed by 0.1 eV, has peaks of 3.7 at 5.1 eV and 5.0 at 5.8 eV.", "The remaining notes are on the crystal's structure and ground state.", "Its volume ends 6% smaller than in the measured structure from which it began. The calculation leaves out thermal and zero-point expansion."]}, "run_times": {"this_property": ["HSE06 single point with band energies (36 atoms, 12 k-points, bands at 8 k-points): 24 s on 16 vCPUs (AMD EPYC).", "r²SCAN+rVV10 single point with independent-particle optics (36 atoms, 45 k-points, 161 bands, k·p interpolation between the k-points): 25 s on 16 vCPUs (AMD EPYC).", "r²SCAN+rVV10 single point with independent-particle optics (36 atoms, 45 k-points, 1 k-point for the optics, 54 empty bands): 19 s on 16 vCPUs (AMD EPYC).", "Together these used 18 vCPU-minutes."]}}